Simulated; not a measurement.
{"film": "NiSi", "face": "NiSi(010)", "precursor": "Ni(iPr-amd)2", "co_reactants": ["SiH4", "H2"], "abbreviations": {"HiPr-amd": "N,N'-diisopropylacetamidine, C8H18N2", "iPr-amd": "N,N'-diisopropylacetamidinate, C8H17N2"}, "about": "A calculated cycle of thermal atomic layer deposition (ALD), in growth on one face of the film itself, so it says nothing of nucleation on another material. Its values are calculated, and use a measurement only where they say so. The precursor and the process may never have been tried, and volatility wasn't calculated. * marks an adsorbed species, (g) a gas and (s) a solid. Formulas show which atoms are joined, and no multiple bonds.", "caveat": "In rev-vdW-DF2's tests of this slab with Cl, CO and an adatom, a finer k-mesh than the energies' moved an energy of adsorption by up to 0.01 eV (0.9%), a wider cell (where the site was the same) by 0.05 eV (3.9%), and more held layers by 0.03 eV (2.3%), where the percentages are of those energies' mean size. Large adsorbates in the wide cell also shift the top atoms sideways, by up to 0.5 Å, which those tests don't cover. ", "series": ["Thermal ALD on NiSi(010) with SiH4 and then H2, in which the metal's precursor changes", "Thermal ALD on NiSi(010) from Ni(iPr-amd)2, in which the co-reactant changes", "Thermal ALD from Ni(iPr-amd)2 and SiH4 and then H2, in which the film or its face changes"], "conditions": "Ni(iPr-amd)2 at 10 Pa for 2 s, then SiH4 at 100 Pa for 10 s, then H2 at 100 Pa for 10 s, each followed by 5 s in vacuum.", "method": {"slab": "The slab was cut from the crystal at rev-vdW-DF2's lattice (a = 5.156, b = 3.364, c = 5.600 Å), and is 6.7 Å thick, with its lowest 40% of atoms held and Ni and Si outermost. In rev-vdW-DF2 its surface energy is 16% above that of the lowest face that was tried, (111), at chemical potentials midway between those of the film's equilibria with its two neighbouring solids.", "dft": "Plane-wave PAW DFT in our DFT code. Each adsorbed fragment and each step was calculated alone on a slab about 11 to 14 Å wide. Learned potentials proposed poses and paths, and rev-vdW-DF2 gave the structures and the adsorbates' harmonic vibrations. r²SCAN+rVV10, optB88-vdW and RPBE are single points on those. optB88-vdW is close kin to rev-vdW-DF2, so their agreement shows little. RPBE has no dispersion, and can leave a molecule unbound on those structures, which acts as a false barrier to its landing, so its kinetics means little for bulky precursors.", "network": "The steps were listed by rule: the loss of each ligand, the scissions of small fragments, chosen transfers of H and of ligands, and the ways to volatile products. A step outside that list may be faster. A metal complex or silane that any of our cycles doses is taken only in the pose in which it lands, even where a step makes it on the face. Some have a form that is lower by 0.2 to about 2 eV, so such a step can be far too slow. A larger ligand breaks down only by the one or two routes that a rough search with the learned potential PET-MAD found easiest, and takes H in one order. That choice matters: for one Ru precursor, adding other cycles' carbon fragments cut the growth 7 to 600 times, and the precursor's own deposition thousands of times.", "rates": "Harmonic transition-state theory, on the adsorbates' own modes less a saddle's lowest, with those under 50 cm⁻¹ raised to that, and ideal gases with their full entropy. There's no tunnelling, and equivalent paths count once. Diffusion and a molecule's landing in its adsorbed state are assumed to have no barrier. An atom joins or leaves a solid, with no barrier, as a bare adatom. On a flat face a lone one usually lies well above the solid, so the last ligand may leave more easily at a real step or island. A metal atom can also do so with one of the face's O, as at a kink, and in a further run with one halogen. Either can give etching, which may or may not be real. Where DFT's layers of a compound film's own elements, or of Al or Zn, gather into islands, atoms also pass straight between those and the solids, which can speed etching as well as growth, though a step's values are a lone adatom's. Other atoms first have to leave theirs.", "simulation": "Our own mean-field rate equations, with 15 sites a nm² and nothing fitted to measurements, ran from the clean face for up to 100 cycles. Residues can go on building up for thousands, so even a growth that isn't marked as still changing may later fall, or stop. By-products never return, one with a metal, Si or B but no C or H leaves no faster than its vapour pressure in that functional allows (where it isn't also a reactant, and the calculated solids and 100 Pa of O2 can make it up; RPBE's is often many powers of ten above the others', and can give false etching), and the face keeps its structure. In a cycle, residues stay on top and block the face, and a solid that their chemical potentials favour is only noted. The precursor was also run by itself, on the steps that all its cycles on this face share, and once more with its metal's carbides, nitrides, oxides and phosphides free to grow and one atomic layer of the film within reach. Any carbon of its own can also become graphite, with no barrier, in a third such run, and in no other. In those three its own O, and its N except on a nitride, are crowded as its other fragments are. No other solid has a surface of its own, so the model can miss the growth of an oxide that ends a real window. The cycles ended sooner only where they repeated exactly, or were very slow to integrate. Any others are marked as still changing if their deposit varied by over 5% plus 0.005 atoms a nm² in the last 30, unless they swing. A swing's mean can depend on the time steps. The metal and each calculated compound of the film's two elements can grow, with no barrier to nucleation or to mixing, though a bare metal atom reaches a compound only through its pure solid, and one atomic layer of the earlier film can react in each cycle, or in the whole of a reactant's run by itself. Many windows rest on that depth. Si or B that nothing takes up stays adsorbed, so its dose limits itself by assumption. Bare foreign adatoms that are under 1e-20 a site name no solid, unless the face also holds islands of them, or bare carbon chains.", "crowding": "A fragment's binding weakens as in DFT's layers of it, or of one with the same two or more atoms other than H, and steeply beyond the densest, which a small cell can make too sharp for a large ligand. Any other, and NH3, is raised by the layer's spreading pressure times its van der Waals footprint, and if it's volatile by at most its binding. Any attraction in DFT's layers is left out, unless single atoms gather into islands. A gas with a calculated vapour pressure counts as volatile above 1e-4 Pa, a sharp switch that can itself start or stop the growth. Only this cycle's own layers lend their curves, so another cycle on this face may crowd the same fragment differently. A molecule that may lie on top of the layer takes almost no room, so one that evaporates slowly can pile up past a layer. A metal complex's saddle is raised as its reactants are, and any other by the mean of its two sides. There are no hydrogen bonds between unlike species, so NH3 and H2O are hindered too much. In 5678 of our rev-vdW-DF2 calculations of a fragment or a saddle in a layer of another, made after this rule was chosen, the mean rise was 0.52 eV, and 0.80 eV by this rule, whose mean error was 0.50 eV (77% of the rises' mean size). 40% of those layers were of O, CO, Cl or F, and 75% on pure metals. A full layer can jam, since a step's products need their whole size in it, which can give a false lack of growth. Growth can be very sensitive to those sizes: making one residue 7% smaller cut one cycle's a hundredfold, and giving fragments that differ only in H their own sizes, in place of one, moved some onsets by over 200 K, in several functionals alike. The model also assumes that H crowds only H, that bare metal atoms crowd only each other, that a co-reactant's own O, N, halogen, Si, B, Al or Zn species crowd only each other (but for O beside a halide or oxide precursor), and that all the rest crowd each other. In DFT's layers those groups do crowd each other. The assumption stands in for a real layer's defects and for reactions on top of it, so the groups' amounts can add up to more than a real face holds. One further run has a single group. Where a layer was calculated in two cells, and its lone fragment binds more strongly in the wider one than in the narrower, that gain is left out, as is any smaller repulsion."}, "checks_against_measurements": ["This model missed our pass mark against published processes (70% of each outcome right, and temperatures within 50 K, better than guessing their median and 75% in order). So did an earlier version, whose cases guided its changes. It ran at its own doses, on flat faces, and is fitted to no case, but wasn't built blind to any. Growth counted, self-limited or not, at any temperature that the paper tried, unless one foreign solid stayed favoured. The figures are rev-vdW-DF2's. Its new cases are too few for a pass. Of 6 processes that grew the metal, it grew it in 3, but all of those are just old cases with one more dose. In 6 that grew an oxide or a nitride, it grew no metal, but nothing else either. For 7 precursors, its temperatures of decomposition were a mean 219 K from the published ones (42% of the absolute temperature; +162 K with its sign), or 120 K (23%; +40 K) if their carbon can become graphite, against 85 K for guessing their median. Many of the published ones are only upper bounds, and one is disputed. On the old cases, which are no test of the changes, it grew the metal in 19 of the 24 that did (RPBE in 4, and rev-vdW-DF2 in 2 if every adsorbate crowds every other), and wrongly in 3 of the 11 that didn't. It was off by 78 K (16%; +58 K) in 18 lowest reported temperatures of growth, against 47 K for guessing, and by 267 K (50%; +255 K) in 8 of decomposition, or 126 K (24%; +37 K) with graphite, against 86 K. Temperatures outside 50 to 650 °C count as those ends, and without graphite 9 of the 15 precursors didn't decompose below 650 °C. Most of the processes that grew the metal burn the ligands of Ru, Rh or Ir, and none confirms the model's growth from a chloride, or of a silicide or an aluminide.", "The model also missed our pass mark on published processes for Co, Cu, Ni, Pt, W and four nitrides, with no silicide or aluminide among them. They were listed beforehand, but the model was then changed after runs on closely related cycles, and a few weren't calculated. In rev-vdW-DF2 it grew the metal in 13 of 15 that did (7 if every adsorbate crowds every other, and 4 in RPBE), though two of those were only a Cu precursor's own decomposition. The count stayed at 13 until more of nitrogen's steps were added, which made it 14, but that came after these results had been seen, so the gain is no test. It grew the metal in just 2 of 12 more that had been set aside as poorer tests. It grew a conducting nitride in 2 of 10 that did, and only from 450 °C. Of 28 that gave an oxide, another nitride or nothing, it wrongly grew the conductor in 11 (4 with that crowding), and nothing in 14. With O₂ or O₃ as the only co-reactant, all 12 processes of Co, Cu, Ni and W really gave oxides, but it gave the metal in 7. It was off by a mean 122 K (23% of the absolute temperature; +89 K with its sign) in 11 lowest reported temperatures of growth, most of all on the nitrides, against 79 K for guessing their median. In 11 temperatures of decomposition, many only bounds and none on Cu or Ni, it was off by 264 K (51%; +264 K), or 135 K (26%; +84 K) with graphite, against 66 K. Those figures count as 650 °C the 2 that didn't grow below that, and the 7 that didn't decompose (1 with graphite).", "Against the tabulated enthalpies of 26 whole reactions of 12 precursors (halides, carbonyls and RuO₄), for each molecule of precursor, the mean absolute error was 1.57 eV (47% of the mean size) in rev-vdW-DF2, 1.59 (47%) in r²SCAN+rVV10, 1.94 (57%) in optB88-vdW and 1.76 (52%) in RPBE. Every one was too far uphill in every method, so the methods' spread doesn't show this error. VASP repeated three of them in all but RPBE, and was a further 0.05 to 0.36 eV uphill (2% to 13% of the error). In rev-vdW-DF2, 93 differences between them of over 0.3 eV (5.1 on average) were 15% off, and 95% had the right sign. So rev-vdW-DF2 missed our pass mark (0.5 eV and 15%). For 3 that burn two precursors' ligands, the mean absolute error was 5.53 eV (8.9% of the mean size) in rev-vdW-DF2, 4.46 (7.1%) in r²SCAN+rVV10, 5.67 (9.1%) in optB88-vdW and 4.88 (7.8%) in RPBE. So rev-vdW-DF2 missed our pass mark (the same).", "Against 15 barriers of small molecules on Ru, Rh, Ir and NiAl, derived from measurements (three are those of functionals that match molecular beams, one of them RPBE), the mean absolute error was 0.41 eV (46% of the mean size) in rev-vdW-DF2, 0.50 (55%) in r²SCAN+rVV10, 0.35 (39%) in optB88-vdW and 0.16 (18%) in RPBE. On average rev-vdW-DF2 put the 7 from the gas 0.56 eV (77%) too low, the 5 splittings on the surface 0.29 eV (31%) too low and the 3 recombinations 0.28 eV (22%) too high. In rev-vdW-DF2, 29 differences between them of over 0.2 eV (0.87 on average) were 58% off, and 86% had the right sign. So rev-vdW-DF2 missed our pass mark (0.2 eV and 25%, with differences under 50% off and 85% right in sign). RPBE met it. Trends between faces are barely tested. No measured case had a halogen, a precursor or a large ligand, or was on Mo or a silicide.", "Against 9 binding energies of H, O and small molecules on Ru, Rh and Ir, derived from measurements, the mean absolute error was 0.33 eV (29% of the mean size) in rev-vdW-DF2, 0.49 (43%) in r²SCAN+rVV10, 0.33 (29%) in optB88-vdW and 0.29 (25%) in RPBE. In rev-vdW-DF2, all of them were too strong. RPBE's error is mostly that of NH₃ and two alkanes, which it binds too weakly or not at all. In rev-vdW-DF2, 7 differences between them of over 0.2 eV (0.61 on average) were 25% off, and 100% had the right sign. So rev-vdW-DF2 missed our pass mark (0.2 eV and 25%, with differences under 50% off and 85% right in sign). Trends between faces are barely tested. No measured case had a halogen, a precursor or a large ligand, or was on Mo or a compound."], "this_network": {"fragments": 88, "steps": {"with a saddle": 122, "with no saddle on their lowest proposed path": 1, "with an estimated top": 1}, "layers": 16}, "how_steps_are_given": "Each functional's list is the reaction energy and the barrier (electronic, in eV), and log10 of the rate constant per second at 200, 300 and 400 °C. All are for the bare face, and count from reactants that lie apart, so crowding changes them. A rate is the constant times each reactant's coverage, and a landing's is for one site at its dose's pressure. The bonds and the prefactor are rev-vdW-DF2's, and the prefactor goes with the electronic barrier at 300 °C. The lists of fastest steps rank only scissions, chosen transfers and desorption, and not additions or most other reverse steps, which may be faster.", "cycle": {"simulation": "rev-vdW-DF2's at 325 °C", "outcome": "self-limited growth, off the film's composition, with solid Si3N4 favoured", "its last cycle's balance for each Ni atom, to two figures, without traces but with side reactions, which an endless supply of gas can make huge": "Ni(iPr-amd)2(g) + 2 SiH4(g) → NiSi2(s) + 1.5 CH3CH(CH3)NCHCH3(g) + 0.44 CH3CH(CH3)NCCH2(g) + 0.51 CH3CHCH2(g) + 0.72 CH3CCH(g) + 0.2 CH3CN(g) + 0.93 C2H4(g) + 0.15 C2H2(g) + 2.7 H2(g) + 1.8 NH3(g)", "route": "One closed route along that cycle's net flows, for one unit of NiSi2. Others run beside it, so its net reaction needn't be the balance. On balance this route takes up no H2.", "net": {"reaction": "Ni(iPr-amd)2(g) + 2 SiH4(g) → NiSi2(s) + 2 CH3CH(CH3)NCHCH3(g) + 3 C2H4(g) + H2(g) + 2 NH3(g)", "electronic energy, and free energy at 200, 300 and 400 °C with each gas at 1 bar, in eV": {"rev-vdW-DF2": [-0.32, -4.18, -4.98, -5.77], "r²SCAN+rVV10": [-0.17, -4.03, -4.83, -5.63], "optB88-vdW": [0.11, -3.75, -4.55, -5.35], "RPBE": [-1.75, -5.6, -6.4, -7.2]}, "agreement": "The functionals agree on the sign at 300 °C, where they differ by up to 1.85 eV, or 36% of its mean size.", "by_other_methods": {"about": "Enthalpy at 298 K, partly from measurement. The gases and the solid's free atoms are in each method, in Gaussians, with rev-vdW-DF2's vibrations. The atoms condense by their elements' measured enthalpies of sublimation (CRC Handbook, 2000), and a compound forms from its elements in rev-vdW-DF2. It has no spin–orbit coupling, whose lowering of a heavy atom would put deposition further downhill. No rate or simulation uses it. Against the tabulated enthalpies of 12 reductions of gaseous halides and oxides by H₂, the mean absolute error was 0.46 eV (20% of the mean size) in ωB97M-V, 0.55 (23%) in ωB97M(2) and 0.35 (15%) in CCSD(T). So ωB97M-V missed our pass mark (0.5 eV and 15%). On the 26 reactions by which the slabs' methods were checked, the mean absolute error was 0.72 eV (21% of the mean size) in ωB97M-V, 0.85 (25%) in ωB97M(2) and 0.32 (9.4%) in CCSD(T). On the 3 that burn ligands, the mean absolute error was 1.68 eV (2.7% of the mean size) in ωB97M-V, 1.68 (2.7%) in ωB97M(2) and 0.32 (2.1%) in CCSD(T) (on the 1 that gave a value). No scored case had Rh or Ir. The double hybrid ωB97M(2) can break down on Ni and Co complexes: it gives 4.0 eV for Ni(CO)4 → Ni + 4 CO, over twice CCSD(T)'s 1.9. No scored case had Co.", "enthalpy_at_25_°C_eV": {"ωB97M-V": -0.51, "ωB97M(2)": -0.19}}}, "doses": [{"dose": "Ni(iPr-amd)2", "sum": "Ni(iPr-amd)2(g) + 2 Si* → NiSi2(s) + 2 CH3CH(CH3)NCHCH3(g) + 2 CH2CCH* + 3 H2(g) + 2 N*", "steps": [{"step": "Ni(iPr-amd)2(g) → Ni(iPr-amd)2*", "rev-vdW-DF2": [-4.24, 0.0, 3.6, 3.6, 3.6], "r²SCAN+rVV10": [-4.64, 0.0, 3.6, 3.6, 3.6], "optB88-vdW": [-4.41, 0.0, 3.6, 3.6, 3.6], "RPBE": [0.0, 0.4, -0.7, -1.4]}, {"step": "Ni(iPr-amd)2* → Ni(iPr-amd)* + iPr-amd*", "rev-vdW-DF2": [-2.22, 0.11, 10.6, 10.8, 11.0], "r²SCAN+rVV10": [-2.45, 0.02, 11.6, 11.7, 11.7], "optB88-vdW": [-1.96, 0.29, 8.6, 9.2, 9.6], "RPBE": [0.0, 13.0, 12.9, 12.8], "bonds_at_the_saddle": "Ni–N 2.11 Å", "log10_prefactor": 11.8}, {"step": "Ni(iPr-amd)* → Ni* + iPr-amd*", "rev-vdW-DF2": [-0.06, 2.6, 4.4, 5.6], "r²SCAN+rVV10": [-0.13, 1.1, 1.3, 3.3, 4.7], "optB88-vdW": [-0.14, 0.87, 3.7, 5.3, 6.4], "RPBE": [-0.5, 1.9, 3.5], "bonds_at_the_saddle": "Ni–N 3.81 Å", "log10_prefactor": 13.0}, {"step": "iPr-amd* → CH3CH(CH3)NCCH3* + CH3CH(CH3)N*", "times": "2", "rev-vdW-DF2": [-0.78, 0.8, 4.7, 6.1, 7.1], "r²SCAN+rVV10": [-0.92, 0.81, 4.6, 6.0, 7.0], "optB88-vdW": [-0.82, 5.2, 6.5, 7.4], "RPBE": [-0.73, 0.94, 3.2, 4.8, 6.0], "bonds_at_the_saddle": "C–N 2.13 Å", "log10_prefactor": 13.1}, {"step": "CH3CH(CH3)N* → CH3C(CH3)N* + H*", "times": "2", "rev-vdW-DF2": [0.19, 1.03, 3.7, 5.3, 6.4], "r²SCAN+rVV10": [0.14, 1.08, 3.0, 4.8, 6.0], "optB88-vdW": [0.19, 1.03, 3.6, 5.2, 6.4], "RPBE": [0.1, 1.08, 3.0, 4.8, 6.0], "bonds_at_the_saddle": "C–H 1.61 Å", "log10_prefactor": 14.3}, {"step": "CH3C(CH3)N* → CH3C(CH2)N* + H*", "times": "2", "rev-vdW-DF2": [-0.14, 0.78, 5.1, 6.3, 7.1], "r²SCAN+rVV10": [-0.32, 0.79, 5.1, 6.2, 7.1], "optB88-vdW": [-0.12, 0.79, 5.0, 6.2, 7.0], "RPBE": [0.2, 0.99, 3.0, 4.5, 5.6], "bonds_at_the_saddle": "C–H 1.58 Å", "log10_prefactor": 13.2}, {"step": "CH3C(CH2)N* → CH2C(CH2)N* + H*", "times": "2", "rev-vdW-DF2": [-0.12, 0.67, 6.5, 7.5, 8.2], "r²SCAN+rVV10": [-0.26, 0.65, 6.7, 7.7, 8.4], "optB88-vdW": [-0.09, 0.77, 5.4, 6.6, 7.5], "RPBE": [0.02, 0.8, 5.1, 6.4, 7.2], "bonds_at_the_saddle": "C–H 1.57 Å", "log10_prefactor": 13.4}, {"step": "CH2C(CH2)N* → CH2C(CH)N* + H*", "times": "2", "rev-vdW-DF2": [0.55, 1.2, 1.7, 3.7, 5.1], "r²SCAN+rVV10": [0.51, 1.24, 1.2, 3.2, 4.7], "optB88-vdW": [0.56, 1.25, 1.1, 3.2, 4.6], "RPBE": [0.66, 1.31, 0.4, 2.6, 4.2], "bonds_at_the_saddle": "C–H 2.02 Å", "log10_prefactor": 14.2}, {"step": "CH3CH(CH3)NCCH3* + H* → CH3CH(CH3)NCHCH3*", "times": "2", "rev-vdW-DF2": [0.01, 5.2, 6.5, 7.5], "r²SCAN+rVV10": [0.09, 0.85, 4.2, 5.7, 6.7], "optB88-vdW": [0.04, 0.79, 4.8, 6.2, 7.2], "RPBE": [0.01, 0.8, 4.7, 6.1, 7.1], "bonds_at_the_saddle": "C–H 1.82 Å", "log10_prefactor": 13.1}, {"step": "CH3CH(CH3)NCHCH3* → CH3CH(CH3)NCHCH3(g)", "times": "2", "rev-vdW-DF2": [2.2, 2.2, -3.6, 0.3, 3.1], "r²SCAN+rVV10": [2.57, 2.57, -7.6, -3.0, 0.3], "optB88-vdW": [2.23, 2.23, -3.9, 0.0, 2.8], "RPBE": [0.8, 0.8, 11.3, 12.6, 13.1], "log10_prefactor": 19.7}, {"step": "CH2C(CH)N* → CH2CCH* + N*", "times": "2", "rev-vdW-DF2": [-0.86, 1.38, -0.6, 1.9, 3.7], "r²SCAN+rVV10": [-1.09, 1.48, -1.6, 1.1, 3.0], "optB88-vdW": [-0.89, 1.34, -0.1, 2.3, 4.0], "RPBE": [-0.83, 0.0, 2.4, 4.1], "bonds_at_the_saddle": "C–N 2.19 Å", "log10_prefactor": 14.1}, {"step": "2 H* → H2*", "times": "3", "rev-vdW-DF2": [0.8, 1.15, 1.7, 3.8, 5.2], "r²SCAN+rVV10": [1.01, 1.35, -0.4, 2.0, 3.7], "optB88-vdW": [0.84, 1.24, 0.8, 3.0, 4.6], "RPBE": [0.77, 1.17, 1.5, 3.6, 5.1], "bonds_at_the_saddle": "H–H 1.38 Å", "log10_prefactor": 13.9}, {"step": "H2* → H2(g)", "times": "3", "rev-vdW-DF2": [0.1, 0.1, 13.0, 13.1, 13.1], "r²SCAN+rVV10": [0.2, 0.2, 13.0, 13.1, 13.1], "optB88-vdW": [0.05, 0.05, 13.0, 13.1, 13.1], "RPBE": [-0.11, 0.0, 13.0, 13.1, 13.1], "log10_prefactor": 13.9}, {"step": "Ni* → Ni(s)", "reaction_energy_eV": {"rev-vdW-DF2": 0.43, "r²SCAN+rVV10": 0.46, "optB88-vdW": 0.39, "RPBE": 0.47}}, {"step": "1/2 Ni(s) + Si* → 1/2 NiSi2(s)", "times": "2", "reaction_energy_eV": {"rev-vdW-DF2": -0.22, "r²SCAN+rVV10": -0.22, "optB88-vdW": -0.22, "RPBE": -0.21}}]}, {"dose": "SiH4", "sum": "2 SiH4(g) → 4 H2(g) + 2 Si*", "steps": [{"step": "SiH4(g) → SiH4*", "times": "2", "rev-vdW-DF2": [-0.81, 0.0, 5.2, 5.1, 5.1], "r²SCAN+rVV10": [-0.99, 0.0, 5.2, 5.1, 5.1], "optB88-vdW": [-0.69, 0.0, 5.2, 5.1, 5.1], "RPBE": [0.0, 4.2, 3.9, 3.8]}, {"step": "SiH4* → SiH3* + H*", "times": "2", "rev-vdW-DF2": [-0.53, 0.13, 12.1, 12.3, 12.4], "r²SCAN+rVV10": [-0.65, 0.18, 11.6, 11.9, 12.1], "optB88-vdW": [-0.56, 0.14, 12.0, 12.2, 12.4], "RPBE": [-0.51, 0.16, 11.8, 12.0, 12.2], "bonds_at_the_saddle": "Si–H 2.22 Å", "log10_prefactor": 13.5}, {"step": "SiH3* → SiH2* + H*", "times": "2", "rev-vdW-DF2": [-0.71, 8.7, 9.4, 9.8], "r²SCAN+rVV10": [-0.95, 0.38, 9.1, 9.7, 10.1], "optB88-vdW": [-0.67, 0.48, 8.0, 8.8, 9.3], "RPBE": [-0.66, 0.47, 8.0, 8.8, 9.4], "bonds_at_the_saddle": "Si–H 2.10 Å", "log10_prefactor": 13.0}, {"step": "SiH2* → SiH* + H*", "times": "2", "rev-vdW-DF2": [-0.16, 0.15, 11.5, 11.7, 11.9], "r²SCAN+rVV10": [-0.13, 0.18, 11.1, 11.4, 11.6], "optB88-vdW": [-0.15, 0.17, 11.3, 11.5, 11.7], "RPBE": [-0.17, 0.16, 11.4, 11.6, 11.8], "bonds_at_the_saddle": "Si–H 1.89 Å", "log10_prefactor": 13.0}, {"step": "SiH* → Si* + H*", "times": "2", "rev-vdW-DF2": [-0.1, 0.12, 11.7, 11.8, 12.0], "r²SCAN+rVV10": [-0.2, 0.1, 11.9, 12.0, 12.1], "optB88-vdW": [-0.05, 0.16, 11.3, 11.5, 11.7], "RPBE": [-0.04, 0.22, 10.6, 10.9, 11.2], "bonds_at_the_saddle": "Si–H 1.96 Å", "log10_prefactor": 12.9}, {"step": "2 H* → H2*", "times": "4", "values": "as above"}, {"step": "H2* → H2(g)", "times": "4", "values": "as above"}]}, {"dose": "H2", "sum": "2 CH2CCH* + 6 H2(g) + 2 N* → 3 C2H4(g) + 2 NH3(g)", "steps": [{"step": "H2(g) → H2*", "times": "6", "rev-vdW-DF2": [-0.1, 0.0, 4.6, 4.6, 4.6], "r²SCAN+rVV10": [-0.2, 0.0, 5.6, 5.4, 5.3], "optB88-vdW": [-0.05, 0.0, 4.1, 4.2, 4.3], "RPBE": [0.11, 0.11, 2.4, 2.8, 3.1]}, {"step": "H2* → 2 H*", "times": "6", "rev-vdW-DF2": [-0.8, 0.35, 9.9, 10.4, 10.8], "r²SCAN+rVV10": [-1.01, 0.33, 10.0, 10.5, 10.8], "optB88-vdW": [-0.84, 0.4, 9.4, 10.0, 10.4], "RPBE": [-0.77, 0.39, 9.4, 10.0, 10.4], "bonds_at_the_saddle": "H–H 1.38 Å", "log10_prefactor": 13.5}, {"step": "CH2CCH* + H* → CH3CCH*", "times": "2", "rev-vdW-DF2": [0.06, 1.0, 3.1, 4.9, 6.1], "r²SCAN+rVV10": [1.17, 1.3, 3.4, 4.9], "optB88-vdW": [0.05, 0.99, 3.2, 5.0, 6.3], "RPBE": [-0.16, 0.92, 4.0, 5.6, 6.8], "bonds_at_the_saddle": "C–H 1.62 Å", "log10_prefactor": 13.7}, {"step": "CH3CCH* → CH3C* + CH*", "times": "2", "rev-vdW-DF2": [0.17, 1.21, 0.4, 2.6, 4.1], "r²SCAN+rVV10": [0.1, 1.29, -0.4, 1.9, 3.5], "optB88-vdW": [0.15, 1.24, 0.1, 2.3, 3.9], "RPBE": [1.3, -0.6, 1.7, 3.4], "bonds_at_the_saddle": "C–C 2.16 Å", "log10_prefactor": 13.2}, {"step": "CH3C* → CH2C* + H*", "times": "2", "rev-vdW-DF2": [-0.18, 0.58, 7.6, 8.5, 9.1], "r²SCAN+rVV10": [-0.32, 0.55, 7.9, 8.7, 9.3], "optB88-vdW": [-0.16, 0.66, 6.8, 7.8, 8.5], "RPBE": [-0.02, 0.74, 5.9, 7.0, 7.8], "bonds_at_the_saddle": "C–H 1.54 Å", "log10_prefactor": 13.6}, {"step": "CH2C* + H* → CH2CH*", "times": "2", "rev-vdW-DF2": [0.07, 1.05, 2.3, 4.2, 5.5], "r²SCAN+rVV10": [0.11, 1.16, 1.2, 3.2, 4.7], "optB88-vdW": [0.11, 1.15, 1.2, 3.3, 4.7], "RPBE": [0.06, 1.07, 2.1, 4.0, 5.3], "bonds_at_the_saddle": "C–H 1.76 Å", "log10_prefactor": 13.4}, {"step": "2 CH* → C2H2*", "rev-vdW-DF2": [-0.01, 1.12, 0.7, 2.8, 4.3], "r²SCAN+rVV10": [0.09, 1.3, -1.2, 1.2, 2.9], "optB88-vdW": [0.01, 1.17, 0.2, 2.3, 3.9], "RPBE": [-0.07, 1.12, 0.7, 2.8, 4.3], "bonds_at_the_saddle": "C–C 2.19 Å", "log10_prefactor": 12.6}, {"step": "C2H2* + H* → CH2CH*", "rev-vdW-DF2": [0.05, 0.82, 4.9, 6.3, 7.3], "r²SCAN+rVV10": [0.13, 0.94, 3.6, 5.2, 6.4], "optB88-vdW": [0.07, 0.84, 4.6, 6.1, 7.1], "RPBE": [0.04, 0.83, 4.7, 6.2, 7.2], "bonds_at_the_saddle": "C–H 1.55 Å", "log10_prefactor": 13.5}, {"step": "CH2CH* + H* → C2H4*", "times": "3", "rev-vdW-DF2": [-0.5, 0.58, 6.6, 7.7, 8.4], "r²SCAN+rVV10": [-0.42, 0.7, 5.3, 6.6, 7.5], "optB88-vdW": [-0.53, 0.61, 6.2, 7.4, 8.2], "RPBE": [-0.61, 0.57, 6.7, 7.8, 8.5], "bonds_at_the_saddle": "C–H 1.78 Å", "log10_prefactor": 12.8}, {"step": "C2H4* → C2H4(g)", "times": "3", "rev-vdW-DF2": [1.96, 1.96, -2.9, 0.6, 3.0], "r²SCAN+rVV10": [2.32, 2.32, -6.8, -2.6, 0.3], "optB88-vdW": [1.93, 1.93, -2.6, 0.9, 3.3], "RPBE": [4.5, 6.7, 8.2], "log10_prefactor": 17.8}, {"step": "H* + N* → NH*", "times": "2", "rev-vdW-DF2": [-0.16, 1.19, 0.9, 3.1, 4.6], "r²SCAN+rVV10": [-0.1, 1.38, -1.1, 1.4, 3.2], "optB88-vdW": [-0.13, 1.26, 0.2, 2.5, 4.1], "RPBE": [-0.25, 1.2, 0.8, 3.0, 4.5], "bonds_at_the_saddle": "N–H 1.53 Å", "log10_prefactor": 13.6}, {"step": "NH* + H* → NH2*", "times": "2", "rev-vdW-DF2": [0.29, 1.36, -0.4, 2.0, 3.7], "r²SCAN+rVV10": [1.58, -2.8, 0.0, 2.0], "optB88-vdW": [0.33, 1.42, -1.1, 1.4, 3.2], "RPBE": [0.21, 1.35, -0.4, 2.0, 3.7], "bonds_at_the_saddle": "N–H 1.54 Å", "log10_prefactor": 13.9}, {"step": "NH2* + H* → NH3*", "times": "2", "rev-vdW-DF2": [0.31, 0.93, 3.9, 5.5, 6.7], "r²SCAN+rVV10": [0.4, 1.02, 2.9, 4.7, 6.0], "optB88-vdW": [0.36, 0.97, 3.4, 5.2, 6.4], "RPBE": [0.22, 0.87, 4.5, 6.1, 7.1], "bonds_at_the_saddle": "N–H 1.46 Å", "log10_prefactor": 13.7}, {"step": "NH3* → NH3(g)", "times": "2", "rev-vdW-DF2": [1.11, 1.11, 5.1, 7.0, 8.2], "r²SCAN+rVV10": [1.31, 1.31, 3.0, 5.2, 6.8], "optB88-vdW": [1.07, 1.07, 5.5, 7.3, 8.5], "RPBE": [0.6, 0.6, 10.5, 11.4, 12.1], "log10_prefactor": 16.7}]}]}, "competing_reactions": {"fastest_steps_of_each_reactant_and_ligand": {"Ni(iPr-amd)2*": [{"step": "Ni(iPr-amd)2* → Ni(iPr-amd)* + iPr-amd*", "values": "as above"}, {"step": "Ni(iPr-amd)2* + H* → Ni(iPr-amd)* + HiPr-amd*", "note": "Its top isn't a converged saddle, but is held where a learned potential's was.", "rev-vdW-DF2": [-1.85, 0.66, 5.2, 6.4, 7.3], "r²SCAN+rVV10": [-1.99, 0.66, 5.3, 6.4, 7.3], "optB88-vdW": [-1.57, 0.96, 2.0, 3.8, 5.0], "RPBE": [0.4, 8.0, 8.7, 9.2], "log10_prefactor": 12.2}, {"step": "Ni(iPr-amd)2* → Ni(CH3CH(CH2)NC(CH3)NCH(CH3)CH3)(iPr-amd)* + H*", "rev-vdW-DF2": [-0.95, 0.97, 3.5, 5.1, 6.3], "r²SCAN+rVV10": [-1.22, 0.93, 4.0, 5.5, 6.6], "optB88-vdW": [-0.81, 1.21, 1.0, 3.0, 4.5], "RPBE": [5.8, 7.0, 7.9], "bonds_at_the_saddle": "C–H 1.64 Å", "log10_prefactor": 13.7}, {"step": "Ni(iPr-amd)2* → Ni(iPr-amd)2(g)", "rev-vdW-DF2": [4.24, 4.24, -22.2, -14.4, -8.9], "r²SCAN+rVV10": [4.64, 4.64, -26.4, -17.9, -11.9], "optB88-vdW": [4.41, 4.41, -24.0, -15.9, -10.2], "RPBE": [13.0, 13.1, 13.1], "log10_prefactor": 22.9}], "SiH4*": [{"step": "SiH4* → SiH3* + H*", "values": "as above"}, {"step": "SiH4* → SiH4(g)", "rev-vdW-DF2": [0.81, 0.81, 7.8, 9.2, 10.1], "r²SCAN+rVV10": [0.99, 0.99, 5.8, 7.6, 8.8], "optB88-vdW": [0.69, 0.69, 9.0, 10.2, 11.0], "RPBE": [13.0, 13.1, 13.1], "log10_prefactor": 16.2}], "H2*": [{"step": "H2* → H2(g)", "values": "as above"}, {"step": "H2* → 2 H*", "values": "as above"}], "iPr-amd*": [{"step": "iPr-amd* → CH3CH(CH3)NCCH3* + CH3CH(CH3)N*", "values": "as above"}, {"step": "iPr-amd* → CH3CH(CH2)NC(CH3)NCH(CH3)CH3* + H*", "rev-vdW-DF2": [-0.49, 0.99, 3.1, 4.7, 5.9], "r²SCAN+rVV10": [-0.66, 1.0, 3.0, 4.6, 5.8], "optB88-vdW": [-0.45, 1.09, 2.1, 3.8, 5.1], "RPBE": [-0.5, 1.13, 1.7, 3.5, 4.8], "bonds_at_the_saddle": "C–H 1.67 Å", "log10_prefactor": 13.4}]}, "the_precursor_alone": {"about": "One dose and purge of the precursor on the clean face at 400 °C, in rev-vdW-DF2's simulation.", "gases_given_off_less_taken_up_per_nm2": {"H2(g)": 7.6, "Ni(iPr-amd)2(g)": -2.6, "CH3CH(CH3)NCHCH3(g)": 1.8, "CH3CCH(g)": 1.3, "CH3CN(g)": 1.2, "CH3CH(CH3)NCCH2(g)": 0.76}, "left_on_each_nm2": {"N*": 3.2, "CH2CCH*": 2.6, "SiN(C(CH3)(NCH(CH3)2))(CH(CH3)2)*": 1.6, "Si*": 0.79, "Ni*": 0.48}, "one_of_its_routes": "5 NiSi(s) + Ni(iPr-amd)2(g) → 3 Ni2Si(s) + 2 SiN(C(CH3)(NCH(CH3)2))(CH(CH3)2)*", "steps": [{"step": "Ni(iPr-amd)2(g) → Ni(iPr-amd)2*", "values": "as above"}, {"step": "Ni(iPr-amd)2* → Ni(iPr-amd)* + iPr-amd*", "values": "as above"}, {"step": "Ni(iPr-amd)* → Ni* + iPr-amd*", "values": "as above"}, {"step": "Ni* → Ni(s)", "values": "as above"}, {"step": "2 NiSi(s) → Ni2Si(s) + Si*", "times": "5/2", "reaction_energy_eV": {"rev-vdW-DF2": 0.1, "r²SCAN+rVV10": 0.01, "optB88-vdW": 0.14, "RPBE": 0.05}}, {"step": "iPr-amd* + Si* → SiN(C(CH3)(NCH(CH3)2))(CH(CH3)2)*", "times": "2", "rev-vdW-DF2": [0.24, 4.3, 5.7, 6.7], "r²SCAN+rVV10": [0.35, 0.8, 3.8, 5.3, 6.3], "optB88-vdW": [0.3, 0.89, 2.8, 4.5, 5.6], "RPBE": [0.3, 9.1, 9.7, 10.1], "bonds_at_the_saddle": "N–Si 2.23 Å", "log10_prefactor": 12.3}, {"step": "1/2 Ni(s) + Si* → 1/2 NiSi2(s)", "times": "2", "values": "as above"}, {"step": "2/3 NiSi2(s) → 1/3 Ni2Si(s) + Si*", "times": "3/2", "reaction_energy_eV": {"rev-vdW-DF2": -0.15, "r²SCAN+rVV10": -0.14, "optB88-vdW": -0.12, "RPBE": -0.15}}]}, "by_thermodynamics": {"about": "Each reactant's most favourable overall reaction by itself or with the film, whatever its rate, among the calculated solids and this network's gases, by rev-vdW-DF2's free energy at 300 °C.", "Ni(iPr-amd)2": {"reaction": "39 NiSi(s) + Ni(iPr-amd)2(g) → 20 Ni2Si(s) + Si3N4(s) + 16 SiC(s) + 17 H2(g)", "electronic energy, and free energy at 200, 300 and 400 °C with each gas at 1 bar, in eV": {"rev-vdW-DF2": [-6.09, -18.01, -19.75, -21.46], "r²SCAN+rVV10": [-8.23, -20.15, -21.89, -23.6], "optB88-vdW": [-7.75, -19.67, -21.41, -23.12], "RPBE": [-1.2, -13.12, -14.86, -16.57]}, "agreement": "The functionals agree on the sign at 300 °C, where they differ by up to 7.03 eV, or 36% of its mean size."}, "SiH4": {"reaction": "NiSi(s) + SiH4(g) → NiSi2(s) + 2 H2(g)", "electronic energy, and free energy at 200, 300 and 400 °C with each gas at 1 bar, in eV": {"rev-vdW-DF2": [-0.85, -0.95], "r²SCAN+rVV10": [-0.29, -0.81, -0.91, -1.01], "optB88-vdW": [-0.08, -0.61, -0.7, -0.8], "RPBE": [-0.02, -0.54, -0.64, -0.74]}}, "H2": "none"}, "decomposition_in_the_gas": {"method": "Single points in Gaussian bases in our DFT code, on PBE0-D3(BJ) structures, for the single steps that a search with the learned potential OrbMol-v2 found likeliest. Saddles have transition-state theory's rates, and bonds that break without one a ceiling, from rejoining at every collision. The rates are for 10 Pa of the vapour in 100 Pa of N2, and are forward ones alone, so less is lost where the products rejoin. Surfaces, chains and routes of several steps aren't counted, and can be far faster. Against 5 measured rates of silanes' and aluminium alkyls' eliminations at high pressure, the rates were off by a mean factor of 18.1 in ωB97M-V, 19.8 in PBE0-D3(BJ) and 86.0 in r²SCAN-D4. As free-energy barriers, in ωB97M-V, 8 differences between them of over 0.2 eV (0.68 on average) were 29% off, and 100% had the right sign. So ωB97M-V missed our pass mark (tenfold, with differences under 50% off and 85% right in sign). No transition metal's rate was checked, nor the slowing at low pressure. These rates aren't in the simulation.", "Ni(iPr-amd)2": {"no_result": "It isn't given here."}, "SiH4": {"fastest_at_400_°C": "SiH4 → SiH2 + H2", "doubts": ["This molecule is one of the check's. At 837 °C and high pressure, ωB97M-V's rate for single molecules is 7.4 times too slow."], "log10 of the calculated channels' forward rate per second at 200, 300 and 400 °C": {"ωB97M-V": [-13.9, -9.4, -6.3], "PBE0-D3(BJ)": [-14.8, -10.2, -6.9], "r²SCAN-D4": [-15.2, -10.5, -7.2], "ωB97M(2)": [-14.9, -10.2, -7.0], "CCSD(T)": [-14.4, -9.8, -6.7]}}, "H2": {"fastest_at_400_°C": "H2 → 2 H", "log10 of a ceiling on the calculated channels' forward rate per second at 200, 300 and 400 °C": {"ωB97M-V": [-39.8, -31.6, -25.8], "PBE0-D3(BJ)": [-38.0, -30.1, -24.5], "r²SCAN-D4": [-39.4, -31.3, -25.6], "ωB97M(2)": [-39.8, -31.6, -25.8], "CCSD(T)": [-40.2, -31.9, -26.1]}}}}, "simulated_growth": {"about": "Simulated every 25 °C. Growth is the metal's atoms a nm² in the last cycle, and counts from 0.15. It's unlimited, as in chemical vapour deposition, if it's over 30 or if a dose of the precursor by itself still deposits over a quarter as much after 200 to 1,900 s of it, on the shared steps, which lack any traps or routes that this cycle's add. That deposit may then still be changing, by tenfold or more. What one reactant deposits otherwise is named at about that share, and etching is a net loss of the metal. Such rates assume an endless supply of gas. Self-limited growth needn't be saturated, since the cycle may clear the residues that stop a reactant by itself. A window is where growth is self-limited, the metal's share of the deposit is within 9 at.% of the film's, the precursor doesn't go on depositing with its residues, and no foreign solid is named. One is named only if it's favoured at the end of every dose (in unlimited growth, of the precursor's), among the elements and the incomplete set of compounds, nearly all binary, that were calculated. The face also has to hold over one atom a nm² of each of its foreign elements, even if only in whole ligands, so a solid may be favoured within a window too. Of several, the one that gains most for each of its atoms is named, though another may be more stable. Wherever growth passed those tests as self-limited, up to five cycles were also run with the precursor's dose 100 times as long, and likewise with that of any co-reactant with Al or Zn. The precursor's part of a deposit is its metal, and that co-reactant's is all the rest. Unless that part was then under 4.5 atoms a nm², or under 7.5 times the usual growth, whole runs followed with the dose 10 and 100 times as long, and one that swings gives its mean. A rise from one length to the next is steep if each usual dose's length adds over 0.15 atoms a nm², and over a quarter of the usual growth. Growth doesn't count as self-limited where that part passes 45 atoms a nm² (80 for the precursor on a metal, with a co-reactant of Si or B, or with one of Al or Zn where the precursor alone deposits under 0.15) with or after a steep rise, even if it then levels off. Where the hundredfold dose gave under 45, but over 13.5 and over 22.5 times the usual growth, a dose 1,000 times as long was run too, which counts only if its own rise is steep. All those runs start from the clean face, which a longer dose can poison sooner, so a rise can be missed. The amounts are given up to 400 °C, and not for the further runs. All four functionals put every checked deposition from a halide, a carbonyl or RuO4 too far uphill, by about half of its enthalpy's mean size, so a lack of growth, or etching, may be false even where they agree.", "doubt": "Any metal from the precursor by itself grows at this compound face's rates, though it would soon cover the face, so such growth may be false. As the precursor lands, a ligand already lets go of much of its hold on the metal, so its binding includes that, and its first barriers aren't those of the whole molecule. Whether a search finds such a form is partly chance, and can make similar precursors' binding differ by over 2 eV. The precursor's carbon has no sink in the model's main runs, so any that stays shuts the face, and limits the growth by assumption. A lack of deposition by the precursor alone, or a window's upper end, is therefore no sign that it's stable. In the other limit, if its carbon can also become graphite with no barrier, which may be too easy, the precursor alone still stops up to 650 °C in rev-vdW-DF2. Other residues, or fragments that don't reach bare C, can still shut the face, so that is no sign of stability either.", "rev-vdW-DF2": {"outcomes": {"50 to 200 °C": "no growth of NiSi, with solid Si3N4 favoured", "225 to 575 °C": "self-limited growth, off the film's composition, with solid Si3N4 favoured", "600 to 650 °C": "unlimited growth, off the film's composition, with solid Si3N4 favoured"}, "°C": [100, 150, 200, 250, 300, 350, 400], "Ni in a cycle": [0, 0.007, 0.0093, 0.87, 1.1], "Si in a cycle": [0, 0.014, 0.019, 1.3, 1.7, 2.2, 2.3], "Ni from the precursor alone, with no sink for its carbon": [0, 0, 0, 0, 0, 0, 0], "Ni from the precursor alone, if its residues can form solids, and its carbon graphite, with no barrier": [0, 0, 0, 0, 0, 0, 0], "C left in broken ligands by its first dose": [27, 27, 27, 27, 23, 23, 21], "at_200_°C_where_the_cycles_give_no_growth": {"left_on_each_nm2": {"Si*": 16, "CH2C(CH2)N*": 3.5, "CH3C(CH)N*": 0.26, "CH2C(CH)N*": 0.14}, "most_limiting_step": "CH3CH(CH3)NH* + H* → CH3CH(CH3)NH2*, in the dose and purge of H2. Its barrier on the bare face is 0.99 eV. Made ten times faster both ways, it raises the growth a few cycles later from 0.0093 to 0.031, the most of 29 tried that pile up no residue. Over the last 20 of 200 more cycles the mean growth is 0.031 with that haste, and 0.0093 without."}}, "r²SCAN+rVV10": {"outcomes": {"50 to 100 °C": "no growth of NiSi, with solid Si3N4 favoured", "125 °C": "no growth of NiSi, with solid SiC favoured", "150 to 225 °C": "no growth of NiSi, with solid Si3N4 favoured", "250 to 575 °C": "self-limited growth, off the film's composition, with solid Si3N4 favoured", "600 to 650 °C": "self-limited growth, off the film's composition"}, "°C": [100, 150, 200, 250, 300, 350, 400], "Ni in a cycle": [0, 0, 0.013, 0.19, 1.1, 1.3], "Si in a cycle": [0, 0.009, 0.027, 0.38, 2.1, 2.5, 2.6], "Ni from the precursor alone, with no sink for its carbon": [0.02, 0, 0, 0, 0, 0, 0], "Ni from the precursor alone, if its residues can form solids, and its carbon graphite, with no barrier": [0.02, 0, 0, 0, 0, 0, 0], "still_changing_in_the_last_cycle": "75 °C", "C left in broken ligands by its first dose": [16, 27, 27, 27, 27, 24, 24], "at_225_°C_where_the_cycles_give_no_growth": {"left_on_each_nm2": {"Si*": 16, "CH2C(CH2)N*": 3.5, "CH2*": 0.74, "H*": 0.69}, "most_limiting_step": "CH3C(CH)N* → CH3CN* + CH*, in the dose and purge of H2. Its barrier on the bare face is 1.32 eV. Made ten times faster both ways, it raises the growth a few cycles later from 0.023 to 0.15, the most of 40 tried that pile up no residue. Over the last 20 of 200 more cycles the mean growth is 0.17 with that haste, and 0.023 without."}}, "optB88-vdW": {"outcomes": {"50 to 300 °C": "no growth of NiSi, with solid Si3N4 favoured", "325 to 650 °C": "self-limited growth, off the film's composition, with solid Si3N4 favoured"}, "°C": [100, 150, 200, 250, 300, 350, 400], "Ni in a cycle": [0, 0, 0, 0.11, 0.13, 0.39], "Si in a cycle": [0, 0, 0.0069, 0.22, 0.26, 0.47, 0.78], "Ni from the precursor alone, with no sink for its carbon": [0, 0, 0, 0.0053, 0, 0, 0], "Ni from the precursor alone, if its residues can form solids, and its carbon graphite, with no barrier": [0, 0, 0, 0, 0, 0, 0], "earlier_cycles_that_did_grow_where_the_last_doesn't,_if_ten_or_more": {"225 °C": 22}, "C left in broken ligands by its first dose": [27, 27, 27, 27, 22, 16, 15], "at_300_°C_where_the_cycles_give_no_growth": {"left_on_each_nm2": {"Si*": 15, "N*": 6.5}, "most_limiting_step": "NH3* → NH3(g), in the dose and purge of H2. Its barrier on the bare face is 1.07 eV. Made ten times faster both ways, it raises the growth a few cycles later from 0.13 to 0.45, the most of 28 tried that pile up no residue. Over the last 20 of 200 more cycles the mean growth is 0.45 with that haste, and 0.13 without."}}, "RPBE": {"outcomes": {"50 °C": "no growth of NiSi", "75 to 100 °C": "no growth of NiSi, with solid Si3N4 favoured", "125 to 150 °C": "no growth of NiSi, with solid SiC favoured", "175 °C": "no growth of NiSi, with solid Si3N4 favoured", "200 °C": "self-limited growth, off the film's composition, with solid SiC favoured", "225 to 350 °C": "self-limited growth, off the film's composition", "375 to 650 °C": "no growth of NiSi"}, "°C": [100, 150, 200, 250, 300, 350, 400], "Ni in a cycle": [0, 0.0056, 0.49, 0.44, 0.17, 0.13], "Si in a cycle": [0.0091, 0.011, 0.97, 0.88, 0.33, 0.26], "Ni from the precursor alone, with no sink for its carbon": [0, 0.026, 0, 0, 0], "Ni from the precursor alone, if its residues can form solids, and its carbon graphite, with no barrier": [0, 0, 0.022, 0, 0, 0], "atoms a nm² in a cycle with longer doses of Ni(iPr-amd)2": {"225 °C": {"times as long": [1, 10, 100], "Ni": [6.6], "Si": [0.83, 2.3, 13]}, "250 °C": {"times as long": [1, 10, 100], "Ni": [0.49, 2.1], "Si": [0.97, 4.1, 14]}}, "still_changing_in_the_last_cycle": "50, 125 and 175 °C", "C left in broken ligands by its first dose": [3.5, 0.53, 0.39, 0.26], "at_175_°C_where_the_cycles_give_no_growth": {"left_on_each_nm2": {"Si*": 14, "CH2C(CH2)N*": 0.5, "CH2*": 0.46, "CH3CH(CH2)NC(CH2)NCH(CH3)CH3*": 0.31}, "most_limiting_step": "None was confirmed. Making CH3C(CH)N* → CH3CN* + CH* ten times faster both ways raises the growth a few cycles later from 0.041 to 0.088, the most of 21 tried that pile up no residue, but that gain fades. Over the last 20 of 200 more cycles the mean growth is 0.048 with that haste, and 0.037 without. No other step was followed so long."}}, "rev-vdW-DF2, if every adsorbate crowds every other": {"50 °C": "no growth of NiSi", "75 to 150 °C": "no growth of NiSi, with solid Si3N4 favoured", "175 to 200 °C": "no growth of NiSi", "225 °C": "no growth of NiSi, with solid SiC favoured", "250 °C": "no growth of NiSi, with solid C favoured", "275 to 650 °C": "no growth of NiSi"}}, "one_simulated_cycle": {"about": "Cycle 10 of rev-vdW-DF2's simulation at 325 °C, on each nm². Only the largest amounts are given.", "doses": [{"dose": "Ni(iPr-amd)2", "gases_given_off_less_taken_up": {"H2(g)": 3.2, "CH3CH(CH3)NCHCH3(g)": 1.6, "Ni(iPr-amd)2(g)": -1.0, "CH3CCH(g)": 0.59, "CH3CH(CH3)NCCH2(g)": 0.42, "CH3CN(g)": 0.19, "C2H2(g)": 0.14}, "left_after_its_purge": {"Si*": 14, "N*": 5.1, "CH2CCH*": 1.2, "CH2C(CH)N*": 0.12, "SiN(C(CH3)(NCH(CH3)2))(CH(CH3)2)*": 0.054}, "change_in_solids": {"NiSi2(s)": 1.0}}, {"dose": "SiH4", "gases_given_off_less_taken_up": {"H2(g)": 4.2, "SiH4(g)": -2.1, "CH3CCH(g)": 0.15, "CH3CH(CH3)NCCH2(g)": 0.034, "CH3CN(g)": 0.02, "CH3CH(CH3)NCHCH3(g)": 0.02, "C2H2(g)": 0.0083}, "left_after_its_purge": {"Si*": 16, "N*": 5.3, "CH2CCH*": 1.2}, "change_in_solids": {}}, {"dose": "H2", "gases_given_off_less_taken_up": {"H2(g)": -4.6, "NH3(g)": 1.9, "C2H4(g)": 0.95, "CH3CHCH2(g)": 0.52}, "left_after_its_purge": {"Si*": 16, "N*": 3.4, "C*": 0.059}, "change_in_solids": {}}]}, "simulated_window_up_to_400_°C": {"rev-vdW-DF2": "none", "r²SCAN+rVV10": "none", "optB88-vdW": "none", "RPBE": "none", "agreement": "No functional has one.", "rev-vdW-DF2, if every adsorbate crowds every other": "none", "self-limited growth, without the window's other conditions": {"rev-vdW-DF2": "225 to 400 °C", "r²SCAN+rVV10": "250 to 400 °C", "optB88-vdW": "325 to 400 °C", "RPBE": "200 to 350 °C"}}}